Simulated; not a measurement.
{"formula": "Ca4ZrTi3Ge4O20", "space_group": "P-1", "property": "refractive index and optical absorption", "method": {"name": "r²SCAN by independent particles, moved to HSE06's gap, without excitons, local fields, phonons or spin–orbit coupling", "program": "dft", "known_error": "In our tests on 54 crystals with direct gaps over 1.2 eV, it missed the refractive index measured below the gap by 3% on average, while Abbe numbers were about a quarter too high, and absorption near the edge was often only half the measured."}, "notes": ["The onsets share the error of HSE06's gap. In our tests on 35 oxides of early transition metals to which it gave over 4 eV, HSE06's gap was always wider than the measured one, mostly an edge of absorption, by 1.0 eV on average.", "The remaining notes are on the crystal's structure and ground state.", "In a wide-gap oxide of Ti, V, Nb, Ta, Mo or W, the gap in r²SCAN is typically 0 to 15% below the measured edge of absorption, by our tests."], "structure": {"cell": {"a": 6.667, "b": 8.081, "c": 7.926, "alpha": 68.1, "beta": 85.53, "gamma": 87.7}, "sites": [["Ca", "2i", 0.1543, 0.1894, 0.526], ["Ca", "2i", 0.3625, 0.3132, 0.9561], ["Zr", "1a", 0, 0, 0], ["Ti", "1h", 0.5, 0.5, 0.5], ["Ti", "2i", 0.25, 0.7503, 0.7436], ["Ge", "2i", 0.1278, 0.5531, 0.1946], ["Ge", "2i", 0.3805, 0.9413, 0.3081], ["O", "2i", 0.0275, 0.3483, 0.2132], ["O", "2i", 0.0458, 0.2726, 0.8349], ["O", "2i", 0.147, 0.946, 0.7917], ["O", "2i", 0.1876, 0.8885, 0.4837], ["O", "2i", 0.2376, 0.4981, 0.402], ["O", "2i", 0.2815, 1.0048, 0.0956], ["O", "2i", 0.3087, 0.605, 0.0084], ["O", "2i", 0.366, 0.5581, 0.6897], ["O", "2i", 0.4543, 0.2402, 0.6623], ["O", "2i", 0.4718, 0.1461, 0.3019]], "relaxed_in": "r²SCAN", "starting_structure": "a calculated one from the Materials Project"}, "values": {"refractive_index_at_long_wavelengths": 1.95, "electronic_permittivity": 3.79, "refractive_index_at_589_nm": 1.99, "refractive_index_at_589_nm_by_polarisation": {"at 30° from a": 1.93, "at 58° from c": 1.95, "at 33° from b": 2.09}, "birefringence_at_long_wavelengths": 0.136, "birefringence_at_589_nm": 0.157, "abbe_number": 30, "onset_of_direct_absorption_at_1_per_μm_eV": 4.82, "onset_above_band_gap_eV": 0.18, "onset_of_direct_absorption_at_10_per_μm_eV": 5.06, "direct_absorption_at_589_nm_per_μm": 0, "efficiency_of_an_ideal_solar_cell_0.5_μm_thick_by_direct_absorption_percent": 0.0}, "ground_state": {"method": "r²SCAN", "program": "dft", "energy_above_hull_meV_per_atom": 5, "magnetic_order": "none"}, "notes_on_the_results": {"notes": ["Every transition is moved up by 1.22 eV, which makes the least direct gap 4.80 eV, as in HSE06. The band gap in HSE06 is 4.64 eV, and without phonons nothing is absorbed between the two. The calculated cell is nearly 2 copies of a smaller one, whose bands it folds together, so the least direct gap here may be an indirect gap of that smaller cell.", "The transition across r²SCAN's least direct gap, at Γ in this cell's folded zone, is weak: its Kane energy 2|p|²/m is 0.35 eV, as a mean over polarisations. The first transition at that point whose mean Kane energy is 1 eV or more lies 0.88 eV higher.", "Some polarisation reaches 1 per μm at 4.80 eV, and at 5.02 eV all of them do, a spread of 0.22 eV. The first polarisation lies at 27° from b and the last at 44° from c, 83° apart.", "Up to 12 eV, the mean ε₂, smoothed by 0.1 eV, has peaks of 4.7 at 5.8 eV and 4.1 at 8.5 eV."]}, "run_times": {"this_property": ["HSE06 single point with band energies (32 atoms, 18 k-points, bands at 8 k-points): 31 s on 16 vCPUs (AMD EPYC).", "r²SCAN single point with independent-particle optics (32 atoms, 48 k-points, 261 bands, k·p interpolation between the k-points): 66 s on 16 vCPUs (AMD EPYC).", "r²SCAN single point with independent-particle optics (32 atoms, 48 k-points, 1 k-point for the optics, 93 empty bands): 26 s on 16 vCPUs (AMD EPYC).", "Together these used 33 vCPU-minutes."]}}